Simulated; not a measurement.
{"formula": "Cu2FeO4", "space_group": "Pm", "property": "electric field gradients and quadrupole couplings", "method": {"name": "r²SCAN+U (U = 3 eV on Cu and 2.5 eV on Fe)", "program": "dft", "known_error": "In our tests on 74 crystals, none a known magnet or with a U, 83 quadrupole couplings lay typically 10% from the measured ones, but small ones can be far off, and in four salts with nearly degenerate d orbitals Fe's Mössbauer splittings were mostly 1.6 to 3 times too large."}, "notes": ["The gradients are for atoms at rest. Vzz is the tensor's principal value of largest size. A coupling is the size of eQVzz/h, for the isotope's tabulated quadrupole moment Q (Stone, IAEA, INDC(NDS)-0833, 2021). A site's number counts its element's sites in the structure's order.", "The gradients are those of the magnetic state, whose order, uneven filling of the orbitals or slight distortion can give a site a gradient or an asymmetry that the structure's symmetry forbids. Where it makes a site's atoms differ, the largest is given. An NQR line leaves out the hyperfine field of that order, which would split it.", "The remaining notes are on the crystal's structure and ground state.", "In our tests on ten oxides and oxychlorides of divalent Cu, the gap in r²SCAN with a U missed measured ones by 0.4 eV on average, and was from 1.0 too narrow to 0.4 too wide.", "r²SCAN+U can choose the wrong magnetic order, or give one to a crystal that really has none.", "Where Cu is beyond divalent, the gap and the moments can be false: r²SCAN with a U gave both to LaCuO₃, whose films are paramagnetic metals (Wang et al., arXiv:2504.07369, 2025).", "With a U, an order of the d orbitals can distort a crystal far more than it really does."], "caution": "Some of these results are doubtful; see the notes after them.", "structure": {"cell": {"a": 6.071, "b": 6.135, "c": 7.694, "beta": 90.15}, "sites": [["Cu", "1a", 0, 0, 0], ["Cu", "1a", 0.4961, 0, 0.7704], ["Cu", "1b", 0.0033, 0.5, 0.2733], ["Cu", "1b", 0.5059, 0.5, 0.4854], ["Cu", "2c", 0.5017, 0.2497, 0.1358], ["Cu", "2c", 0.9971, 0.2516, 0.638], ["Fe", "1a", 0.2455, 0, 0.3858], ["Fe", "1a", 0.7496, 0, 0.3852], ["Fe", "1b", 0.2471, 0.5, 0.8834], ["Fe", "1b", 0.7473, 0.5, 0.8868], ["O", "1a", 0.2143, 0, 0.6439], ["O", "1a", 0.2837, 0, 0.1292], ["O", "1a", 0.7174, 0, 0.1255], ["O", "1a", 0.7839, 0, 0.6459], ["O", "1b", 0.2135, 0.5, 0.6274], ["O", "1b", 0.2851, 0.5, 0.1445], ["O", "1b", 0.7172, 0.5, 0.1485], ["O", "1b", 0.778, 0.5, 0.6265], ["O", "2c", 0.4969, 0.2124, 0.393], ["O", "2c", 0.4982, 0.2838, 0.8803], ["O", "2c", 0.9981, 0.2155, 0.3803], ["O", "2c", 0.9984, 0.2839, 0.8945]], "relaxed_in": "r²SCAN+U (U = 3 eV on Cu and 2.5 eV on Fe)", "starting_structure": "a calculated one, made by putting other elements into a structure from the Materials Project or the Crystallography Open Database and relaxing it with the learned potential PET-OMat"}, "values": {"sites": {"Cu1": {"Vzz_1e21_V_per_m2": -20.3, "asymmetry": 0.12, "Vzz_axis": "at 65° to its shortest bond (to O)", "isotope": "63Cu", "quadrupole_coupling_size_MHz": 108, "highest_NQR_line_MHz": 54.1}, "Cu2": {"Vzz_1e21_V_per_m2": -20.5, "asymmetry": 0.14, "Vzz_axis": "along c", "isotope": "63Cu", "quadrupole_coupling_size_MHz": 109, "highest_NQR_line_MHz": 54.7}, "Cu3": {"Vzz_1e21_V_per_m2": -19.8, "asymmetry": 0.1, "Vzz_axis": "along c", "isotope": "63Cu", "quadrupole_coupling_size_MHz": 105, "highest_NQR_line_MHz": 52.7}, "Cu4": {"Vzz_1e21_V_per_m2": -18.4, "asymmetry": 0.39, "Vzz_axis": "at 70° to its shortest bond (to O)", "isotope": "63Cu", "quadrupole_coupling_size_MHz": 97.7, "highest_NQR_line_MHz": 50.1}, "Cu5": {"Vzz_1e21_V_per_m2": -1.07, "asymmetry": 0.48, "Vzz_axis": "along c (towards a neighbouring O)", "isotope": "63Cu", "quadrupole_coupling_size_MHz": 5.71, "highest_NQR_line_MHz": 2.96}, "Cu6": {"Vzz_1e21_V_per_m2": 1.07, "asymmetry": 0.27, "Vzz_axis": "towards a neighbouring O", "isotope": "63Cu", "quadrupole_coupling_size_MHz": 5.71, "highest_NQR_line_MHz": 2.89}, "Fe1": {"Vzz_1e21_V_per_m2": 1.75, "asymmetry": 0.85}, "Fe2": {"Vzz_1e21_V_per_m2": 1.75, "asymmetry": 0.62}, "Fe3": {"Vzz_1e21_V_per_m2": 1.8, "asymmetry": 0.3}, "Fe4": {"Vzz_1e21_V_per_m2": -1.47, "asymmetry": 0.95}, "O1": {"Vzz_1e21_V_per_m2": -2.98, "asymmetry": 0.5, "isotope": "17O", "quadrupole_coupling_size_MHz": 1.85, "highest_NQR_line_MHz": 0.53}, "O2": {"Vzz_1e21_V_per_m2": -2.99, "asymmetry": 0.48, "isotope": "17O", "quadrupole_coupling_size_MHz": 1.85, "highest_NQR_line_MHz": 0.533}, "O3": {"Vzz_1e21_V_per_m2": -4.83, "asymmetry": 0.63, "isotope": "17O", "quadrupole_coupling_size_MHz": 2.99, "highest_NQR_line_MHz": 0.841}, "O4": {"Vzz_1e21_V_per_m2": -4.75, "asymmetry": 0.39, "isotope": "17O", "quadrupole_coupling_size_MHz": 2.94, "highest_NQR_line_MHz": 0.857}, "O5": {"Vzz_1e21_V_per_m2": -4.28, "asymmetry": 0.2, "isotope": "17O", "quadrupole_coupling_size_MHz": 2.65, "highest_NQR_line_MHz": 0.789}, "O6": {"Vzz_1e21_V_per_m2": -2.82, "asymmetry": 0.54, "isotope": "17O", "quadrupole_coupling_size_MHz": 1.75, "highest_NQR_line_MHz": 0.498}, "O7": {"Vzz_1e21_V_per_m2": -4.87, "asymmetry": 0.59, "isotope": "17O", "quadrupole_coupling_size_MHz": 3.02, "highest_NQR_line_MHz": 0.854}, "O8": {"Vzz_1e21_V_per_m2": -5.15, "asymmetry": 0.76, "isotope": "17O", "quadrupole_coupling_size_MHz": 3.19, "highest_NQR_line_MHz": 0.877}, "O9": {"Vzz_1e21_V_per_m2": 3.09, "asymmetry": 0.99, "isotope": "17O", "quadrupole_coupling_size_MHz": 1.92, "highest_NQR_line_MHz": 0.508}, "O10": {"Vzz_1e21_V_per_m2": 4.82, "asymmetry": 0.41, "isotope": "17O", "quadrupole_coupling_size_MHz": 2.98, "highest_NQR_line_MHz": 0.868}, "O11": {"Vzz_1e21_V_per_m2": -3.53, "asymmetry": 0.96, "isotope": "17O", "quadrupole_coupling_size_MHz": 2.19, "highest_NQR_line_MHz": 0.583}, "O12": {"Vzz_1e21_V_per_m2": 5.26, "asymmetry": 0.46, "isotope": "17O", "quadrupole_coupling_size_MHz": 3.26, "highest_NQR_line_MHz": 0.941}}}, "ground_state": {"method": "r²SCAN+U", "program": "dft", "energy_above_hull_meV_per_atom": 110, "magnetic_order": "antiferromagnetic"}, "notes_on_the_results": {"notes": ["By Löwdin's projections, Cu1's d orbitals hold 9.24 electrons, and dxy + dx²−y² − (dxz + dyz)/2 − dz² is −0.64, with z along the axis of Vzz; Cu2's d orbitals hold 9.24 electrons, and dxy + dx²−y² − (dxz + dyz)/2 − dz² is −0.65, with z along the axis of Vzz; Cu3's d orbitals hold 9.25 electrons, and dxy + dx²−y² − (dxz + dyz)/2 − dz² is −0.64, with z along the axis of Vzz. These counts move charge from anions to cations, so they compare only between sites with like neighbours, and to about 0.03 electron. A positive imbalance makes Vzz more positive, but uneven p orbitals, which aren't counted, often outweigh it.", "Where the asymmetry is near 1, Vzz's sign and axis say little.", "The remaining notes are on the crystal's structure and ground state.", "The crystal's structure is within 0.1 Å of space group Imma.", "The crystal's relaxation began in space group Imma with 14 atoms in the primitive cell, and didn't keep that symmetry.", "Another structure of this formula, one from Alexandria in space group I4_1/amd, lies 11 meV per atom below the crystal.", "The electrons with a U may settle in several states, and this is the lowest that a search found in this cell."]}, "run_times": {"this_property": ["r²SCAN+U single point with electric field gradients (56 atoms, 90 k-points, spin-polarised): 5.6 min on 16 vCPUs (AMD EPYC).", "r²SCAN+U single point (56 atoms, 90 k-points, spin-polarised): 9.8 min on 16 vCPUs (AMD EPYC).", "Together these used 4.1 vCPU-hours."]}}